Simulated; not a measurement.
{"material": "P-3m1 La₂O₃(0001) on Im-3m Mo(111)", "what": "A dielectric film's permittivity, and the inverse capacitance of its ideal interface, calculated in r²SCAN+rVV10", "check_against_measurements": "The interface capacitance from this method failed its check against measurements, so it is only an ideal, abrupt interface's and shouldn't be taken for a real device's. On six measured capacitors it did worse than guessing, being about 60 m²/F too low for two of amorphous Al₂O₃, for which sapphire stood in, and from 7 too low to 9 too high for the others. The permittivities were far better than guessing, but also missed the bars that were set beforehand: the static one through a few crystals with soft modes, and the electronic one narrowly.", "cell": {"method": "Both lattices are from r²SCAN+rVV10 in VASP, and the electrode is strained to fit the film. This is the pair's smallest fit, whose faces needn't be those that would grow. The learned potential PET-MAD, with D3's dispersion, relaxed 32 placings and chose the endings and how the two lie. r²SCAN+rVV10 in our DFT code then relaxed the stack to 0.01 eV/Å, within any symmetry that it nearly had, and with the electrode's last 3 Å held where that potential left it. The DFT runs have no spin. It wasn't searched for unstable modes, and nothing tests whether the two would react.", "film": {"bulk_lattice_lengths_A": [3.924, 3.924, 6.077], "atoms": 80, "thickness_between_outer_atoms_A": 22.7, "plane_at_the_interface_before_relaxing": "4 O"}, "electrode": {"bulk_lattice_lengths_A": [3.149, 3.149, 3.149], "atoms": 33, "thickness_between_outer_atoms_A": 8.5, "plane_at_the_interface_before_relaxing": "3 Mo", "strain_in_the_plane": "+1.8% and +1.8%"}, "shortest_distance_across": "2.04 Å, from the electrode's Mo to the film's O"}, "definitions": "The permittivity is along the film's normal. For a film of thickness t, 1/C per area is t/(ε ε₀) plus this one interface's inverse capacitance, and a capacitor's other interface adds its own. t counts from where the film would begin if all its atoms had the density of its middle, and each Å by which that plane is moved into the film adds 11.29/ε m²/F. A negative value only means that the film acts thinner than t. The added oxide thickness is the same quantity in Å of SiO₂. The electrode's imperfect screening is included. A small part of that, the Fermi level's rise within its bands, was worked out from its levels outside the program. Here t counts from 1.01 Å above the electrode's highest atom. Our DFT code's own output counts t from the input's dielectric_boundary, midway between the two sides, and lacks that small part, so it prints another value.", "with_relaxed_ions": {"method": "r²SCAN+rVV10, on 4×4 k-points with 0.15 eV of Gaussian smearing. A charged sheet over the film draws in 3×10¹² electrons per cm², and the values come from a straight line through the potential's change in the film. The ions relax in its field, at 0 K, with the film free along its normal and in shear but clamped in its plane. Constant forces cancel those that the first relaxation left.", "program": "Our DFT code (PAW, 500 eV)", "known_error": "The permittivity was a median of 4% from measurements at room temperature, on 39 crystals, but four of the five measured above 30 came out 18 to 110% too high. The inverse capacitance failed its check, and in trials on about 40 stacks a thicker film, a tighter relaxation or an electrode's finer k-mesh moved it by up to 0.8 m²/F, but for one that then fell into another structure.", "warnings": ["Some of these results are doubtful; see the notes after them."], "errors_from_the_lines_bend_and_any_leak_alone": {"permittivity": 0.3, "inverse_capacitance_m2_per_F": 0.07}, "static_permittivity": 25.1, "inverse_interface_capacitance_m2_per_F": -0.4, "added_oxide_thickness_A": -0.1, "notes_on_the_results": {"warnings": ["The gate stack's results may be inaccurate because the permittivity varies by 1.2% near the middle of the film. Use a thicker film of one material."]}}, "with_frozen_ions": {"method": "r²SCAN+rVV10, on 4×4 k-points with 0.15 eV of Gaussian smearing. A charged sheet over the film draws in 3×10¹² electrons per cm², and the values come from a straight line through the potential's change in the film. The ions are frozen.", "program": "Our DFT code (PAW, 500 eV)", "known_error": "The permittivity was 5% too high on average, against 36 measured crystals. This inverse capacitance wasn't compared with measurements. A k-mesh twice as fine moved it by up to 0.3 m²/F on ten electrodes. VASP repeated it within 0.5 on five of the six stacks that had a value in both codes.", "errors_from_the_lines_bend_and_any_leak_alone": {"permittivity": 0.02, "inverse_capacitance_m2_per_F": 0.1}, "electronic_permittivity": 4.42, "inverse_interface_capacitance_m2_per_F": -1.5, "added_oxide_thickness_A": -0.5}, "bulk_crystal": {"method": "The dielectric response of the film's bulk crystal in r²SCAN+rVV10, along the film's normal, at 0 K and in a fixed cell", "program": "our DFT code", "known_error": "Against measurements, the electronic value was 5% too high on average (41 crystals). The static one was a median of 5% off (43), but up to 60% too high where a mode is soft, and over three times too high in rutile.", "pressure_at_this_lattice_GPa": 0.3, "static_permittivity": 24.9, "electronic_permittivity": 4.42}, "structure": {"about": "As relaxed above. The first 80 atoms are the film's.", "cell_in_the_plane_A": [[7.848, 0.0], [-3.924, 6.797]], "symbols": "O La O La O O La O La O O La O La O O La O La O O La O La O O La O La O O La O La O O La O La O O La O La O O La O La O O La O La O O La O La O O La O La O O La O La O O La O La O O La O La O Mo Mo Mo Mo Mo Mo Mo Mo Mo Mo Mo Mo Mo Mo Mo Mo Mo Mo Mo Mo Mo Mo Mo Mo Mo Mo Mo Mo Mo Mo Mo Mo Mo", "positions_A": "0.00 2.27 38.89; 1.96 1.13 38.28; 0.00 0.00 36.78; 0.00 2.27 35.29; 1.96 1.13 34.63; 0.00 2.27 32.85; 1.96 1.13 32.19; 0.00 0.00 30.70; 0.00 2.27 29.21; 1.96 1.13 28.55; 0.00 2.26 26.77; 1.96 1.13 26.11; -0.01 0.00 24.61; -0.01 2.26 23.13; 1.96 1.13 22.47; 0.00 2.27 20.70; 1.97 1.15 20.03; 0.13 0.19 18.55; 0.24 1.91 16.84; 2.45 1.02 16.45; -1.96 5.66 38.89; 0.00 4.53 38.28; -1.96 3.40 36.78; -1.96 5.66 35.29; 0.00 4.53 34.63; -1.96 5.66 32.85; 0.00 4.53 32.19; -1.96 3.40 30.70; -1.96 5.66 29.21; 0.00 4.53 28.55; -1.96 5.66 26.76; 0.00 4.53 26.11; -1.96 3.39 24.61; -1.96 5.66 23.12; 0.00 4.53 22.47; -1.96 5.66 20.65; 0.02 4.52 20.03; 5.65 3.42 18.55; -1.96 5.66 17.17; -0.34 4.17 16.45; 3.92 2.27 38.89; 5.89 1.13 38.28; 3.92 0.00 36.78; 3.92 2.27 35.29; 5.89 1.13 34.63; 3.92 2.27 32.85; 5.89 1.13 32.19; 3.92 0.00 30.70; 3.92 2.27 29.21; 5.89 1.13 28.55; 3.92 2.27 26.77; 5.89 1.13 26.11; 3.93 0.00 24.61; 3.93 2.26 23.13; 5.89 1.13 22.45; 3.92 2.26 20.70; 5.89 1.13 19.99; 0.10 6.58 18.55; 4.11 2.65 16.84; 5.89 1.13 16.19; 1.96 5.66 38.89; 3.92 4.53 38.28; 1.96 3.40 36.78; 1.96 5.66 35.29; 3.92 4.53 34.63; 1.96 5.66 32.85; 3.92 4.53 32.19; 1.96 3.40 30.70; 1.96 5.66 29.21; 3.92 4.53 28.55; 1.96 5.66 26.77; 3.92 4.53 26.11; 1.96 3.40 24.62; 1.96 5.67 23.13; 3.93 4.53 22.47; 1.96 5.67 20.70; 3.90 4.52 20.03; 1.96 3.40 18.40; 1.54 5.63 16.84; 3.78 5.01 16.45; -1.96 5.66 6.00; 3.27 1.13 6.73; 0.65 1.13 7.41; -1.96 5.66 8.39; 3.28 1.14 9.30; 0.65 1.14 10.21; -1.96 5.66 11.05; 3.28 1.13 11.95; 0.55 1.16 12.98; -1.96 5.66 13.61; 2.97 1.04 14.48; 5.89 1.13 6.00; -0.65 3.40 6.73; 4.58 3.40 7.41; 5.89 1.13 8.39; -0.65 3.39 9.30; 4.58 3.39 10.21; 5.89 1.13 11.11; -0.66 3.39 11.95; 4.60 3.30 12.98; 5.89 1.13 13.98; -0.58 3.70 14.48; 1.96 3.40 6.00; 3.27 5.66 6.73; 0.65 5.66 7.41; 1.96 3.40 8.39; 3.26 5.67 9.30; 0.66 5.67 10.21; 1.96 3.40 11.10; 3.27 5.67 11.95; 0.73 5.74 12.98; 1.96 3.40 13.68; 3.50 5.45 14.48"}, "run_times": ["structure search with the learned potential PET-MAD and D3 (113 atoms): 176 s on 16 vCPUs (Intel Xeon).", "r²SCAN+rVV10 relaxation of the stack in our DFT code (113 atoms): 382 s on 16 vCPUs (AMD EPYC).", "r²SCAN+rVV10 gating of the stack with frozen ions in our DFT code (113 atoms): 448 s on 16 vCPUs (AMD EPYC).", "r²SCAN+rVV10 gating of the stack with relaxed ions in our DFT code (113 atoms): 773 s on 32 vCPUs (AMD EPYC).", "r²SCAN+rVV10 dielectric response of the bulk crystal in our DFT code (5 atoms): 27 s on 16 vCPUs (AMD EPYC)."]}